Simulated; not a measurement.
{"subject": "Segregation of Pd to the coincidence interface of Cu(001) with TiN(001)", "series": ["Guests at the coincidence interface of Cu(001) with TiN(001), in which the guest changes", "Pd at the interfaces of Cu (fcc), in which the other material or the faces that meet changes"], "method": "Plane-wave PAW r²SCAN, at a cutoff of 510 eV, with no spin–orbit coupling, zero-point energy or entropy. The periodic cell has 177 sites and one guest for every 0.83 nm² of the interface, 9.1 Å from its images. Its size is fixed, and its second interface, whose atoms are held, is 15.0 Å away across the Cu. The learned potential PET-MAD proposed forms at the interface from 29 starts. r²SCAN relaxed 7 of those forms, mostly the likeliest to be lowest. The perfect crystal, in a cell of 108 sites, was searched likewise. The starts had the guest both on sites and in holes, and an atom that it replaces goes to the perfect crystal. A guest beside a vacancy wasn't tried, and a large one may lie lower there. Nor was it tried on the sites of the TiN or inside that, where it may lie lower. Relaxations ran to 0.015 eV/Å, looser than the program's default, on 5 k-points with a Gaussian smearing of 0.25 eV. Each energy is a single point on 30 k-points, at a smearing of 0.15 eV, with a search for lower electronic states, extrapolated to no smearing. In those the program solves a few k-points and interpolates to the rest, which isn't its default, and the search's trials take a coarser mesh. The other cells' meshes are about as dense. The other methods are such single points on r²SCAN's lowest structures, scaled to their own volume of Cu: PBEsol (480 eV, lengths × 0.9964) and RPBE (480 eV, lengths × 1.0269). Neighbours are an element's atoms up to 1.25 times as far as its nearest. A segregation energy is a form's energy less that of the guest's lowest form in the perfect crystal, so a negative one means that the interface binds it. Whether the guest would dissolve or precipitate isn't tested.", "known_errors": "In our tests on 6 cases at interfaces, twice the area moved the lowest segregation energy by 0.04 eV on average (8% of the mean size, and at most 0.11 eV), and the change in the work of separation by 0.07 eV on average (8% of the mean size, and at most 0.18 eV). Harder searches on other potentials found a form over 0.05 eV lower, in the bulk or at the interface, in none of 20 random cases, and on the faces in 4 of 20. None of those tests had a compound wire or SiO2. ", "lab_check": "Too few measurements could be compared to pass or fail our segregation energies at interfaces. Against the only one, a loosely measured enthalpy at Al's interface with Al₂O₃, r²SCAN bound the guest too weakly, by 57% of the measured size.", "clean_interface": {"method": "r²SCAN", "surface_cells_of_wire_and_partner": [13, 9], "angle_between_their_shortest_lattice_vectors_deg": 33.7, "wire_strain_percent": 0, "partner_principal_strains_percent": [1.5, 1.5], "wire_thickness_A": 15.0, "partner_thickness_A": 8.6, "wire_atoms_in_a_full_layer": 13, "wire_atoms_added_at_the_interface": 1, "wires_outer_layers": [{"atoms": 14, "spacing_from_the_partners_first_layer_A": 2.32}], "pairs_across_the_interface": {"Cu-N": {"shortest_A": 1.99, "within_2.44_A": {"pairs_per_nm2": 7.2, "mean_A": 2.01}}, "Cu-Ti": {"shortest_A": 2.67, "within_3.5_A": {"pairs_per_nm2": 45.7, "mean_A": 2.96}}}, "work_of_separation_J_m2": 1.44, "parted_face": "The faces keep the interface's own arrangement or number of atoms, so they aren't both perfect.", "work_of_adhesion_against_a_perfect_face_J_m2": 1.32, "work_of_parting_one_layer_within_the_wire_J_m2": 2.85, "found_by": "learned potentials' searches over translations and the number of the wire's atoms, with the lowest forms relaxed in r²SCAN. The orientation and termination were chosen, and the interface was kept sharp."}, "in_the_perfect_crystal": [{"form": "in place of Cu", "r²SCAN": {"site_without_the_guest": {"neighbours": "12 Cu at a mean 2.53 Å", "Voronoi_volume_A3": 11.4}, "guest_to_neighbours_A": {"Cu": [2.57, 2.57, 2.57, 2.57, 2.57, 2.57, 2.57, 2.57, 2.57, 2.57, 2.57, 2.57]}, "guest_Voronoi_volume_A3": 12.0, "largest_move_of_the_host_A": 0.04, "guest_Bader_charge_e": -0.41}}], "at_the_interface": [{"form": "in place of Cu, 2.6 Å from the plane (the roomiest site)", "such_places_per_nm2": 2.41, "r²SCAN": {"site_without_the_guest": {"neighbours": "13 Cu at a mean 2.70 Å", "Voronoi_volume_A3": 13.3}, "guest_to_neighbours_A": {"Cu": [2.54, 2.55, 2.58, 2.64, 2.64, 2.7, 2.74, 2.74, 2.75, 2.79, 2.81, 2.92, 2.96]}, "guest_Voronoi_volume_A3": 13.8, "largest_move_of_the_host_A": 0.07, "guest_Bader_charge_e": -0.32, "segregation_energy_eV": -0.39}}, {"form": "in place of Cu, 1.3 Å from the plane", "such_places_per_nm2": 2.41, "r²SCAN": {"site_without_the_guest": {"neighbours": "8 Cu at a mean 2.52 Å, 1 N at a mean 2.57 Å and 3 Ti at a mean 3.12 Å", "Voronoi_volume_A3": 12.7}, "guest_to_neighbours_A": {"N": [2.37], "Cu": [2.49, 2.57, 2.6, 2.66, 2.66, 2.66, 2.68, 2.78, 3.06], "Ti": [2.65, 3.06, 3.27]}, "guest_Voronoi_volume_A3": 13.6, "largest_move_of_the_host_A": 0.14, "guest_Bader_charge_e": -0.4, "segregation_energy_eV": -0.21}}, {"form": "in place of Cu, 0.9 Å from the plane", "such_places_per_nm2": 2.41, "r²SCAN": {"site_without_the_guest": {"neighbours": "1 N at a mean 2.05 Å, 9 Cu at a mean 2.69 Å and 4 Ti at a mean 2.98 Å", "Voronoi_volume_A3": 12.8}, "guest_to_neighbours_A": {"N": [2.16], "Cu": [2.53, 2.58, 2.59, 2.63, 2.64, 2.81, 2.82, 2.89, 3.04], "Ti": [2.83, 2.9, 3.13, 3.22]}, "guest_Voronoi_volume_A3": 13.6, "largest_move_of_the_host_A": 0.18, "guest_Bader_charge_e": -0.35, "segregation_energy_eV": -0.21}}, {"form": "in place of Cu, 1.4 Å from the plane", "such_places_per_nm2": 2.41, "r²SCAN": {"site_without_the_guest": {"neighbours": "9 Cu at a mean 2.54 Å, 1 Ti at a mean 2.67 Å and 4 N at a mean 3.41 Å", "Voronoi_volume_A3": 12.7}, "guest_to_neighbours_A": {"Cu": [2.46, 2.48, 2.51, 2.58, 2.59, 2.67, 2.7, 2.77, 2.79], "Ti": [2.57], "N": [3.0, 3.22, 3.5, 3.71]}, "guest_Voronoi_volume_A3": 13.6, "largest_move_of_the_host_A": 0.13, "guest_Bader_charge_e": -0.54, "segregation_energy_eV": -0.13}}, {"form": "in place of Cu, 3.0 Å from the plane", "such_places_per_nm2": 2.41, "r²SCAN": {"site_without_the_guest": {"neighbours": "12 Cu at a mean 2.56 Å", "Voronoi_volume_A3": 12.0}, "guest_to_neighbours_A": {"Cu": [2.56, 2.56, 2.57, 2.58, 2.6, 2.6, 2.61, 2.62, 2.67, 2.68, 2.7, 2.71]}, "guest_Voronoi_volume_A3": 12.8, "largest_move_of_the_host_A": 0.21, "guest_Bader_charge_e": -0.36, "segregation_energy_eV": -0.12}}, {"form": "in place of Cu, 1.4 Å from the plane", "such_places_per_nm2": 2.41, "r²SCAN": {"site_without_the_guest": {"neighbours": "9 Cu at a mean 2.53 Å, 2 Ti at a mean 3.06 Å and 2 N at a mean 3.10 Å", "Voronoi_volume_A3": 12.6}, "guest_to_neighbours_A": {"Cu": [2.47, 2.56, 2.58, 2.59, 2.6, 2.6, 2.68, 2.71, 2.99, 3.07], "N": [2.66, 3.31], "Ti": [2.67, 3.23]}, "guest_Voronoi_volume_A3": 13.5, "largest_move_of_the_host_A": 0.19, "guest_Bader_charge_e": -0.46, "segregation_energy_eV": -0.12}}, {"form": "in place of Cu, 3.1 Å from the plane (the tightest site)", "such_places_per_nm2": 2.41, "r²SCAN": {"site_without_the_guest": {"neighbours": "11 Cu at a mean 2.51 Å", "Voronoi_volume_A3": 11.5}, "guest_to_neighbours_A": {"Cu": [2.45, 2.55, 2.55, 2.57, 2.58, 2.58, 2.58, 2.59, 2.6, 2.6, 2.74]}, "guest_Voronoi_volume_A3": 12.6, "largest_move_of_the_host_A": 0.25, "guest_Bader_charge_e": -0.41, "segregation_energy_eV": 0.1}}], "lowest_form": {"segregation_energy_eV": {"r²SCAN": -0.39, "PBEsol": -0.4, "RPBE": -0.32}, "agreement": "The methods agree on the sign. In r²SCAN, PBEsol and RPBE the interface binds the guest. They span 0.08 eV, or 20% of the largest."}, "cohesion": {"method": "The cell is parted between its two materials by 13 Å of vacuum, with a dipole correction, and relaxed. The change in the work of separation is the guest's energy on the faces less that in its lowest form at the interface (Rice and Wang's measure), so a positive one strengthens it and a negative one embrittles it. This is ideal brittle parting, with no plasticity, and it matters only as far as the guest gathers there. r²SCAN relaxed 7 of the potential's forms on the faces. The two materials stay joined at the cell's second interface.", "lab_check": "This sort missed its lab check, of the sign of a guest's effect on adhesion. With the guest in the lowest form that counted on either face, r²SCAN (in some cases r²SCAN+rVV10) had the right sign in 12 of 13 cases where it lowers a measured adhesion, and in 6 of 11 where it raises one (3 of 11 before we found values on oxides' faces unsound, and stopped counting them). With the guest kept on the wire's face those were 9 of 13 and 9 of 11. Most of the measurements are loose, and a bare face can be far more reactive than a real one.", "with_the_guest_on_the_face_of_the_wire": {"form": "in place of Cu, 1.4 Å beneath the outermost plane of the face of Cu, though open to the vacuum", "r²SCAN": {"site_without_the_guest": {"neighbours": "9 Cu at a mean 2.51 Å"}, "guest_to_neighbours_A": {"Cu": [2.47, 2.57, 2.57, 2.58, 2.61, 2.61, 2.63, 2.65, 2.65]}, "largest_move_of_the_host_A": 0.16, "guest_Bader_charge_e": -0.37, "change_in_work_function_eV": 0.04, "segregation_energy_eV": -0.13}, "change_in_work_of_separation_eV_per_guest": {"r²SCAN": 0.26, "PBEsol": 0.31, "RPBE": 0.25}, "at_this_coverage": {"r²SCAN": {"J_m2": 0.05, "percent_of_the_clean_work": 3.5}}, "agreement": "The methods agree on the sign. In r²SCAN, PBEsol and RPBE it raises the work of separation of the interface. They span 0.06 eV, or 19% of the largest."}, "with_the_guest_on_the_face_of_the_other_material": {"form": "added, 1.9 Å beyond the outermost plane of the face of TiN", "r²SCAN": {"guest_to_neighbours_A": {"N": [2.0], "Ti": [2.76, 2.82, 3.17, 3.22]}, "largest_move_of_the_host_A": 0.09, "guest_Bader_charge_e": -0.28, "change_in_work_function_eV": 0.24, "segregation_energy_eV": 1.82}, "change_in_work_of_separation_eV_per_guest": {"r²SCAN": 2.21, "PBEsol": 2.33, "RPBE": 1.8}, "at_this_coverage": {"r²SCAN": {"J_m2": 0.43, "percent_of_the_clean_work": 29.6}}, "agreement": "The methods agree on the sign. In r²SCAN, PBEsol and RPBE it raises the work of this parting, which isn't the easiest. They span 0.53 eV, or 23% of the largest."}}, "structure": {"about": "The lowest form at the interface, relaxed in r²SCAN, in Å, from the guest outwards. The interface is normal to z.", "cell": [[-7.585, 5.057, 0.0], [-5.057, -7.585, 0.0], [3.792, -2.528, 23.66]], "atoms": "Pd 0.00 0.00 0.00; Cu -0.03 -2.50 -0.45; Cu -1.36 1.60 1.44; Cu 2.52 0.31 -0.45; Cu 1.15 2.01 1.25; Cu -2.60 0.23 -0.38; Cu 1.22 -1.08 -2.15; Cu -1.29 -1.08 -2.16; Cu -0.08 2.66 -0.66; Cu 0.37 -1.96 1.90; Cu 2.03 -0.15 1.90; Cu -1.97 -0.87 1.81; Cu 1.21 1.41 -2.26; Cu -1.35 1.39 -2.23; Cu 2.39 -2.10 0.03; Cu -2.59 -2.26 -0.33; Cu 2.47 2.83 -0.53; Cu -2.64 2.72 -0.38; Ti -0.07 -0.13 3.84; Cu -0.06 0.18 -4.01; Cu -1.31 -3.64 1.28; Cu -0.90 3.92 1.12; Cu 3.72 1.52 1.28; N -0.50 1.90 3.82; N 2.03 0.22 3.85; Cu -3.89 1.40 1.43; Cu 1.20 -3.55 -2.30; Cu 3.70 -1.06 -2.17; N -2.16 -0.63 3.82; Cu -1.32 -3.58 -2.27; Cu 1.24 -4.10 1.23; N 0.37 -2.31 3.85; Cu -3.78 -1.03 -2.27; Cu -4.29 -0.95 1.11; Cu 3.73 1.45 -2.28; Cu -0.06 -2.30 -4.04; Cu -3.83 1.54 -2.26; Cu 2.46 0.18 -4.03; Cu -1.39 3.97 -2.27; Cu 1.22 4.02 -2.29; Ti 1.68 2.33 3.83; Cu -2.57 0.21 -4.04; Cu -0.07 2.71 -4.01; Ti -2.60 1.48 3.84; Cu 4.36 -1.23 1.80; Ti 2.48 -1.97 3.85; Cu 1.39 4.42 1.84; Cu -0.07 -4.97 -0.54; Cu 5.03 0.14 -0.34; Ti -1.73 -2.76 3.87; Cu -5.12 0.32 -0.67; Cu 2.47 -2.30 -4.03; Cu -0.05 5.27 -0.63; Cu -2.57 -2.31 -4.04; Cu 2.46 2.72 -4.04; Cu -2.60 2.73 -4.04; Ti -0.90 3.97 3.80; Ti 4.14 0.66 3.86; Ti -4.28 -1.01 3.80; N -0.06 -0.20 5.88; Ti 0.73 -4.42 3.82; N 1.21 4.42 3.83; N 3.73 2.74 3.86; Cu 1.20 -1.06 -5.83; Cu -1.32 -1.06 -5.83; Cu 1.20 1.46 -5.81; N 4.56 -1.46 3.83; Cu -1.32 1.47 -5.82; N 2.90 -3.99 3.82; Ti -0.47 1.91 5.93; Ti 2.04 0.21 5.91; Cu -0.06 -4.85 -4.05; Ti -2.17 -0.63 5.91; Ti 0.36 -2.31 5.92; Cu 6.07 1.07 1.84; Cu -5.10 0.22 -4.03; N 1.63 2.32 5.90; N -2.59 1.48 5.87; Cu -0.06 5.26 -4.04; N 2.47 -1.90 5.88; N -1.75 -2.73 5.90; Cu -6.39 -1.08 -2.30; Cu 1.21 -3.58 -5.82; Cu -1.33 -3.59 -5.82; Cu -3.85 -1.05 -5.81; Cu 3.73 1.47 -5.82; Cu -2.61 5.24 -4.05; Cu -3.86 1.47 -5.82; Cu 1.21 3.99 -5.81; N -0.90 4.01 5.86; Cu -1.32 3.99 -5.81; N 4.15 0.64 5.90; N -4.28 -1.05 5.86; N 6.25 1.06 3.83; N 0.78 -4.42 5.89; Ti 1.19 4.43 5.91; Ti 3.73 2.74 5.96; Ti 4.58 -1.46 5.91; Cu -0.06 0.20 -7.62; Ti 2.88 -4.01 5.93; Cu -0.06 -2.32 -7.62; Ti -0.07 -0.20 8.00; Cu 2.46 0.21 -7.62; Cu -2.58 0.21 -7.61; Cu -3.86 4.00 -5.83; Cu -0.05 2.74 -7.59; N -0.48 1.90 8.04; N 2.05 0.21 8.04; N -2.17 -0.63 8.03; Cu -2.60 -2.31 -7.60; N 0.36 -2.31 8.04; Cu 2.47 2.72 -7.60; Cu -2.60 2.73 -7.61; Ti 1.63 2.32 8.03; Ti -2.59 1.48 8.00; Ti 2.47 -1.90 8.00; Ti -1.75 -2.74 8.03; Ti 6.27 1.05 5.91; Cu -6.38 -1.06 -5.81; Ti -0.90 4.00 8.00; Cu -0.06 -4.84 -7.60; Ti 4.15 0.64 8.03; Ti -4.28 -1.04 8.00; Cu -5.13 0.20 -7.59; Ti 0.78 -4.42 8.03; Cu -0.06 5.26 -7.60; N 1.20 4.43 8.03; N 3.73 2.74 8.08; N 4.58 -1.47 8.03; N 2.88 -4.00 8.04; Cu 1.20 -1.05 -9.40; Cu -5.12 2.74 -7.62; Cu -1.34 -1.08 -9.42; Cu -2.58 5.25 -7.60; Cu -1.29 1.50 -9.39; Cu 1.18 1.49 -9.42; N -0.06 -0.20 10.08; Cu -1.35 -3.55 -9.38; Cu -3.86 -1.03 -9.38; Cu 3.75 1.44 -9.38; N 6.26 1.06 8.03; Ti -0.49 1.86 10.07; Cu -3.89 1.45 -9.39; Cu -1.32 3.98 -9.38; Cu 1.23 4.01 -9.39; Ti 2.04 0.17 10.08; Ti -2.22 -0.62 10.07; Ti 0.36 -2.27 10.08; N 1.60 2.34 10.16; N 2.47 -1.90 10.08; N -1.73 -2.71 10.16; Cu -3.84 4.03 -9.42; N 4.13 0.61 10.16; Ti 1.16 4.44 10.07; N 0.80 -4.44 10.16; Ti 3.73 2.74 10.11; Cu -0.09 0.22 -11.14; Ti 4.62 -1.48 10.07; Ti 2.89 -3.96 10.07; Cu -2.61 0.25 -11.07; Cu -0.07 -2.34 -11.14; Cu 2.47 0.24 -11.14; Cu -6.41 -1.06 -9.38; Cu -6.36 1.46 -9.42; Cu 2.50 2.76 -11.07; Cu -2.58 2.70 -11.07; Cu 0.03 2.82 -11.40; N 4.99 -3.58 10.03; Cu -2.67 -2.23 -11.40; Ti 6.30 1.05 10.07; N 6.67 -1.05 10.08; Cu -0.06 5.27 -10.96; N 3.32 -6.11 10.08; Cu -5.21 0.13 -11.40; Cu -5.10 2.74 -11.14; Cu -2.51 5.18 -11.40; Cu -7.68 0.20 -11.07"}, "run_times": ["relaxations with the learned potential PET-MAD, which propose the guest's sites, 3 runs (108 to 177 atoms): 153 to 214 s each on 16 vCPUs (AMD EPYC, Intel Xeon).", "r²SCAN relaxation, 4 runs (108 to 109 atoms): 95 to 338 s each on 8 vCPUs (AMD EPYC).", "r²SCAN single point, with a search for lower electronic states, in the DFT code, 3 runs (108 to 177 atoms): 36 to 73 s each on one H200.", "PBEsol stresses of the perfect crystal, for its lattice, in the DFT code (1 atoms): 4 s on 16 vCPUs (AMD EPYC).", "PBEsol single point, with a search for lower electronic states, in the DFT code (108 atoms): 315 s on 16 vCPUs (AMD EPYC).", "PBEsol single point, with a search for lower electronic states, in the DFT code, 3 runs (108 to 177 atoms): 22 to 48 s each on one H200.", "RPBE stresses of the perfect crystal, for its lattice, in the DFT code (1 atoms): 5 s on 16 vCPUs (AMD EPYC).", "RPBE single point, with a search for lower electronic states, in the DFT code (108 atoms): 544 s on 16 vCPUs (Intel Xeon).", "RPBE single point, with a search for lower electronic states, in the DFT code, 5 runs (108 to 178 atoms): 30 to 56 s each on one H100.", "r²SCAN relaxation, 12 runs (177 atoms): 264 to 778 s each on 16 vCPUs (AMD EPYC, AMD EPYC 9755, Intel Xeon, Intel Xeon 6975P-C, Intel Xeon Platinum 8488C).", "r²SCAN single point, with a search for lower electronic states, in the DFT code, 2 runs (177 atoms): 1,479 to 1,613 s each on 16 vCPUs (AMD EPYC, Intel Xeon 6975P-C).", "r²SCAN single point, with a search for lower electronic states, in the DFT code, 10 runs (177 to 178 atoms): 68 to 107 s each on one H100.", "PBEsol single point, with a search for lower electronic states, in the DFT code, 4 runs (177 to 178 atoms): 47 to 52 s each on one H100.", "RPBE single point, with a search for lower electronic states, in the DFT code, 2 runs (177 atoms): 39 to 46 s each on one H200.", "r²SCAN relaxation (177 atoms): 19 s on one H200.", "r²SCAN relaxation, 5 runs (177 to 178 atoms): 24 to 49 s each on one H100."]}